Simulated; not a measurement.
{"formula": "Ti3SeCl7", "space_group": "P3", "property": "electric field gradients and quadrupole couplings", "method": {"name": "r²SCAN+U+rVV10 (U = 1.4 eV on Ti)", "program": "dft", "known_error": "In our tests on 74 crystals, none a known magnet or with a U, 83 quadrupole couplings lay typically 10% from the measured ones, but small ones can be far off, and in four salts with nearly degenerate d orbitals Fe's Mössbauer splittings were mostly 1.6 to 3 times too large."}, "notes": ["The gradients are for atoms at rest. Vzz is the tensor's principal value of largest size. A coupling is the size of eQVzz/h, for the isotope's tabulated quadrupole moment Q (Stone, IAEA, INDC(NDS)-0833, 2021). A site's number counts its element's sites in the structure's order.", "The gradients are those of the magnetic state, whose order, uneven filling of the orbitals or slight distortion can give a site a gradient or an asymmetry that the structure's symmetry forbids. Where it makes a site's atoms differ, the largest is given. An NQR line leaves out the hyperfine field of that order, which would split it.", "The remaining notes are on the crystal's structure and ground state.", "In our tests on five chlorides and bromides, the gap in r²SCAN with a U was up to 1.5 eV too narrow.", "r²SCAN+U+rVV10 can choose the wrong magnetic order, or give one to a crystal that really has none.", "A U can give moments to a compound with one d electron that really has none, as it does the metal SrVO₃, and VO₂, whose ions really pair.", "With a U, an order of the d orbitals can distort a crystal far more than it really does."], "caution": "The crystal's structure or ground state is in some doubt; see the notes after the results.", "values": {"sites": {"Ti": {"Vzz_1e21_V_per_m2": 6.4, "asymmetry": 0.26, "isotope": "49Ti", "quadrupole_coupling_size_MHz": 38.2, "highest_NQR_line_MHz": 8.14}, "Se": {"Vzz_1e21_V_per_m2": -2.64, "asymmetry": 0.0}, "Cl1": {"Vzz_1e21_V_per_m2": -1.81, "asymmetry": 0.0, "Vzz_axis": "along c", "isotope": "35Cl", "quadrupole_coupling_size_MHz": 3.58, "highest_NQR_line_MHz": 1.79}, "Cl2": {"Vzz_1e21_V_per_m2": -7.76, "asymmetry": 0.58, "Vzz_axis": "at 88° to its shortest bond (to Ti)", "isotope": "35Cl", "quadrupole_coupling_size_MHz": 15.3, "highest_NQR_line_MHz": 8.09}, "Cl3": {"Vzz_1e21_V_per_m2": -7.76, "asymmetry": 0.24, "Vzz_axis": "at 89° to its shortest bond (to Ti)", "isotope": "35Cl", "quadrupole_coupling_size_MHz": 15.3, "highest_NQR_line_MHz": 7.73}}}, "structure": {"cell": {"a": 7.107, "c": 5.954}, "sites": [["Ti", "3d", 0.1595, 0.3195, 0], ["Se", "1a", 0, 0, 0.2667], ["Cl", "1b", "1/3", "2/3", 0.7569], ["Cl", "3d", 0.0112, 0.5022, 0.2188], ["Cl", "3d", 0.3246, 0.1701, 0.7636]], "relaxed_in": "r²SCAN+U+rVV10 (U = 1.4 eV on Ti)", "starting_structure": "a calculated one, made by putting other elements into a structure from the Materials Project or the Crystallography Open Database and relaxing it with the learned potential PET-OMat"}, "ground_state": {"method": "r²SCAN+U+rVV10", "program": "dft", "energy_above_hull_meV_per_atom": 10, "magnetic_order": "ferromagnetic", "kind_of_order_is_decided_in_this_method": false}, "notes_on_the_results": {"notes": ["By Löwdin's projections, Cl1's p orbital along the axis of Vzz holds 1.84 electrons, and the two across it 1.82 each on average; Cl2's p orbital along the axis of Vzz holds 1.89 electrons, and the two across it 1.78 each on average; Cl3's p orbital along the axis of Vzz holds 1.88 electrons, and the two across it 1.77 each on average. These counts move charge from anions to cations, so they compare only between sites with like neighbours, and to about 0.03 electron. In our tests an imbalance of under 0.2 electron followed the gradient poorly.", "The remaining notes are on the crystal's structure and ground state.", "The crystal's relaxation began in space group P3m1 with 11 atoms in the primitive cell, and didn't keep that symmetry.", "The electrons with a U may settle in several states, and this is the lowest that a search found in this cell."]}, "run_times": {"this_property": ["r²SCAN+U+rVV10 single point with electric field gradients (22 atoms, 90 k-points, spin-polarised): 5.2 min on 16 vCPUs (Intel Xeon).", "r²SCAN+U+rVV10 single point (22 atoms, 90 k-points, spin-polarised): 7.8 min on 16 vCPUs (Intel Xeon).", "Together these used 3.5 vCPU-hours."]}}